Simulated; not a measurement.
{"formula": "NbMnP", "space_group": "Pnma", "property": "phonon spectrum", "method": {"name": "harmonic phonons by finite displacements in r²SCAN", "program": "The DFT code for the forces and phonopy 4.13 for the interpolation, with our own scripts for the force constants and sums", "known_error": "In our tests on crystals that r²SCAN makes magnetic metals, the highest optical frequency at Γ, without any longitudinal shift, was typically 4% from the measured one and at worst 19% (12 crystals), but it gave a stable ferromagnet (hcp Co) a large imaginary mode in two programs."}, "notes": ["The force constants are from frozen waves at 9 distinct wavevectors, on a superlattice that is at least 14 Å across.", "The electrons are smeared by 0.15 eV, which weakens any anomaly that comes from the Fermi surface.", "The sums over the modes are given whether or not the crystal survives to each temperature, and leave out anharmonicity, thermal expansion, the electrons' part and the spins' part.", "The k-points can move a metal's low modes far: in our tests a denser mesh raised one by half in one metal, and made a large imaginary one real in another.", "An instability that the Fermi surface causes between the calculated wavevectors could be missed, as could a weak one to a uniform strain.", "The Debye temperature is that of a Debye spectrum with the same mean frequency, and can lie far from the usual one, which rests on the sound waves.", "The dispersion's lines are in the reciprocal axes of the conventional cell, and run from Γ up to the wave that doubles the primitive cell. A point with * is interpolated, which is least sure for the lowest branches, and can make a real mode imaginary.", "Wavevectors q are in the reciprocal axes of the conventional cell.", "The remaining notes are on the crystal's structure and ground state.", "r²SCAN can give a metal moments that are too large, or that the real one lacks, and can choose the wrong order."], "values": {"has_imaginary_modes": false, "highest_frequency_cm-1": 415, "optical_frequencies_at_gamma_cm-1": [139, 141, 149, 161, 164, 165, 166, 167, 173, 202, 203, 206, 209, 223, 226, 230, 231, 252, 256, 259, 261, 335, 341, 354, 373, 375, 376, 377, 379, 380, 388, 398, 400], "frequencies_at_zone_boundary_cm-1": {"q = (0, 0, 1/2)": [83, 83, 91, 91, 129, 129, 161, 161, 166, 166, 171, 171, 185, 185, 210, 210, 213, 213, 233, 233, 248, 248, 261, 261, 348, 348, 364, 364, 373, 373, 376, 376, 392, 392, 392, 392], "q = (1/2, 0, 0)": [99, 99, 113, 113, 150, 150, 157, 157, 162, 162, 170, 170, 174, 174, 207, 207, 234, 234, 234, 234, 259, 259, 261, 261, 342, 342, 356, 356, 376, 376, 377, 377, 387, 387, 396, 396], "q = (1/2, 0, 1/2)": [121, 121, 123, 123, 129, 129, 140, 140, 168, 168, 175, 175, 182, 182, 206, 206, 230, 230, 238, 238, 244, 244, 258, 258, 348, 348, 364, 364, 377, 377, 379, 379, 386, 386, 390, 390], "q = (1/2, 1/2, 0)": [125, 125, 125, 125, 159, 159, 159, 159, 179, 179, 179, 179, 181, 181, 181, 181, 226, 226, 226, 226, 251, 251, 251, 251, 348, 348, 348, 348, 373, 373, 373, 373, 410, 410, 410, 410], "q = (1/2, 1/2, 1/2)": [127, 127, 127, 127, 160, 160, 160, 160, 177, 177, 177, 177, 182, 182, 182, 182, 228, 228, 228, 228, 249, 249, 249, 249, 350, 350, 350, 350, 374, 374, 374, 374, 409, 409, 409, 409], "q = (0, 1/2, 0)": [133, 133, 137, 137, 154, 154, 166, 166, 168, 168, 179, 179, 184, 184, 193, 193, 218, 218, 227, 227, 243, 243, 256, 256, 341, 341, 350, 350, 374, 374, 380, 380, 406, 406, 415, 415], "q = (0, 1/2, 1/2)": [136, 136, 140, 140, 156, 156, 168, 168, 170, 170, 176, 176, 188, 188, 204, 204, 220, 220, 227, 227, 230, 230, 255, 255, 341, 341, 350, 350, 376, 376, 383, 383, 408, 408, 410, 410]}, "dispersion_cm-1": {"(ζ, 0, 0)": {"ζ = 0": [0, 0, 0, 139, 141, 149, 161, 164, 165, 165, 167, 173, 202, 203, 206, 209, 223, 226, 230, 231, 252, 256, 259, 261, 335, 341, 354, 373, 375, 376, 377, 379, 380, 388, 398, 400], "ζ = 1/4*": [52, 62, 90, 135, 147, 148, 149, 152, 161, 168, 169, 179, 185, 196, 201, 218, 226, 230, 231, 233, 254, 258, 260, 261, 337, 341, 358, 366, 370, 374, 379, 379, 382, 393, 395, 397], "ζ = 1/2": [99, 99, 113, 113, 150, 150, 157, 157, 162, 162, 170, 170, 174, 174, 207, 207, 234, 234, 234, 234, 259, 259, 261, 261, 342, 342, 356, 356, 376, 376, 377, 377, 387, 387, 396, 396]}, "(0, ζ, 0)": {"ζ = 0": [0, 0, 0, 139, 141, 149, 161, 164, 165, 165, 167, 173, 202, 203, 206, 209, 223, 226, 230, 231, 252, 256, 259, 261, 335, 341, 354, 373, 375, 376, 377, 379, 380, 388, 398, 400], "ζ = 1/4*": [98, 104, 134, 140, 146, 153, 159, 161, 168, 168, 175, 182, 198, 199, 199, 202, 213, 215, 223, 246, 247, 252, 252, 257, 337, 338, 349, 367, 368, 374, 379, 385, 395, 400, 400, 403], "ζ = 1/2": [133, 133, 137, 137, 154, 154, 166, 166, 168, 168, 179, 179, 184, 184, 193, 193, 218, 218, 227, 227, 243, 243, 256, 256, 341, 341, 350, 350, 374, 374, 380, 380, 406, 406, 415, 415]}, "(0, 0, ζ)": {"ζ = 0": [0, 0, 0, 139, 141, 149, 161, 164, 165, 165, 167, 173, 202, 203, 206, 209, 223, 226, 230, 231, 252, 256, 259, 261, 335, 341, 354, 373, 375, 376, 377, 379, 380, 388, 398, 400], "ζ = 1/4*": [43, 46, 66, 117, 126, 162, 162, 163, 163, 167, 171, 171, 184, 200, 205, 209, 217, 221, 230, 238, 239, 256, 259, 263, 340, 348, 353, 373, 373, 374, 375, 384, 385, 385, 396, 398], "ζ = 1/2": [83, 83, 91, 91, 129, 129, 161, 161, 166, 166, 171, 171, 185, 185, 210, 210, 213, 213, 233, 233, 248, 248, 261, 261, 348, 348, 364, 364, 373, 373, 376, 376, 392, 392, 392, 392]}}, "density_of_states": {"bin_width_cm-1": 25, "percent_of_modes": [0, 0, 1, 1, 3, 9, 14, 13, 9, 11, 7, 0, 0, 6, 10, 12, 5]}, "mean_frequency_cm-1": 249, "mean_frequency_by_element_cm-1": {"Nb": 176, "Mn": 232, "P": 339}, "debye_temperature_of_the_mean_frequency_K": 478, "widest_gap_cm-1": 71, "branch_groups": [{"branches": 24, "range_cm-1": [0, 264], "kinetic_energy_percent": {"Nb": 47, "Mn": 43}}, {"branches": 12, "range_cm-1": [335, 415], "kinetic_energy_percent": {"P": 82, "Mn": 13}}], "zero_point_energy_meV_per_atom": 46.3, "vibrational_free_energy_meV_per_atom": {"50 K": 46, "100 K": 45, "200 K": 34, "298 K": 13, "600 K": -90, "1000 K": -285}, "vibrational_entropy_J_per_K_mol_atoms": {"50 K": 0.9, "100 K": 5.4, "200 K": 15.8, "298 K": 24.0, "600 K": 40.3, "1000 K": 52.8}, "isochoric_heat_capacity_J_per_K_mol_atoms": {"50 K": 3.0, "100 K": 10.6, "200 K": 19.0, "298 K": 21.9, "600 K": 24.1, "1000 K": 24.6}, "isochoric_specific_heat_at_298_K_J_per_g_K": 0.367, "mean_on_site_force_constant_N_per_m": {"Nb": 187, "Mn": 191, "P": 222}, "rms_displacement_along_one_axis_at_298_K_Å": {"Nb": 0.06, "Mn": 0.061, "P": 0.061}, "rms_displacement_along_one_axis_at_0_K_Å": {"Nb": 0.034, "Mn": 0.038, "P": 0.042}, "rms_displacement_by_axis_at_298_K_Å": {"Nb": {"a": 0.057, "b": 0.063, "c": 0.058}, "Mn": {"a": 0.059, "b": 0.066, "c": 0.058}, "P": {"a": 0.061, "b": 0.058, "c": 0.064}}}, "structure": {"cell": {"a": 6.22, "b": 3.504, "c": 7.421}, "sites": [["Nb", "4c", 0.0332, 0.25, 0.1669], ["Mn", "4c", 0.1392, 0.25, 0.5611], ["P", "4c", 0.267, 0.25, 0.8678]], "relaxed_in": "r²SCAN", "starting_structure": "a calculated one from the Materials Project"}, "ground_state": {"method": "r²SCAN", "program": "dft", "energy_above_hull_meV_per_atom": 0, "magnetic_order": "antiferromagnetic"}, "notes_on_the_results": {"notes": ["The zone's boundary is listed only where a wave doubles the cell. The softest mode there has 55% of its kinetic energy on Nb, 29% on Mn and 16% on P, and moves the atoms mostly along a.", "The forces are those of its calculated antiferromagnetic order at 0 K."]}, "run_times": {"this_property": ["r²SCAN single point, 69 runs (spin-polarised): from 28 s (12 atoms, 720 k-points) to 8.0 min (48 atoms, 180 k-points) on 16 vCPUs (AMD EPYC), summing to 4.0 h.", "phonopy, phonon spectrum and thermal properties from given force constants (12 atoms): 2 s on 4 vCPUs (Intel Xeon).", "phonopy, phonon density of states from given force constants (12 atoms): 2 s on 4 vCPUs (Intel Xeon).", "phonopy, phonon dispersion from given force constants (12 atoms): 2 s on 4 vCPUs (Intel Xeon).", "Together these used 65 vCPU-hours."]}}